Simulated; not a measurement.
{"formula": "InTa7O19", "space_group": "P-6c2", "property": "effective masses", "method": {"name": "r²SCAN without spin–orbit coupling or phonons, as the bare bands' conductivity masses, averaged over each edge's carriers at 300 K", "program": "The DFT code and BoltzTraP2 26.3.1", "known_error": "In our tests against HSE06 with spin–orbit coupling, r²SCAN's mean masses were 8% off for the electrons of 12 semiconductors and 13% off for the holes of nine, which were mostly too light."}, "notes": ["A carrier's mass is the harmonic mean over directions.", "The distance to the next band is the least at one k-point, among the states within 0.1 eV of the edge.", "Spin–orbit coupling on its heavy atoms can change the masses markedly.", "The remaining notes are on the crystal's structure and ground state.", "The gap in r²SCAN is typically 20 to 30% too narrow, by our tests."], "structure": {"cell": {"a": 6.19, "c": 20.011}, "sites": [["In", "2a", 0, 0, 0], ["Ta", "2c", "1/3", "2/3", 0], ["Ta", "12l", 0.0268, 0.3324, 0.1558], ["O", "4g", 0, 0, 0.1369], ["O", "4h", "1/3", "2/3", 0.1622], ["O", "6k", 0.0493, 0.301, 0.25], ["O", "12l", 0.0987, 0.3678, 0.0553], ["O", "12l", 0.4213, 0.0876, 0.6529]], "relaxed_in": "r²SCAN", "starting_structure": "a calculated one from the Materials Project"}, "values": {"electron_mass_mₑ": 1.7, "electron_masses_by_direction_mₑ": {"in the ab plane": 1.2, "along c": 6.5}, "electron_density_of_states_mass_mₑ": 2.3, "effective_density_of_conduction_states_at_300_K_per_cm3": 8.8e+19, "conduction_bottom_at": "Γ", "distance_to_the_next_conduction_band_eV": 0.0, "hole_mass_mₑ": 2.7, "hole_masses_by_direction_mₑ": {"in the ab plane": 1.9, "along c": 11}, "hole_density_of_states_mass_mₑ": 3.5, "effective_density_of_valence_states_at_300_K_per_cm3": 1.7e+20, "valence_top_at": "Γ", "distance_to_the_next_valence_band_eV": 0.0}, "ground_state": {"method": "r²SCAN", "program": "dft", "energy_above_hull_meV_per_atom": 32, "magnetic_order": "none"}, "notes_on_the_results": {"notes": ["Two bands meet at the valence top."]}, "run_times": {"this_property": ["r²SCAN single point with band energies, 5 runs (54 atoms, 32 k-points): from 31 s (bands at 16 k-points) to 4.4 min (bands at 320 k-points) on 16 vCPUs (AMD EPYC), summing to 11 min.", "BoltzTraP2, band interpolation and Boltzmann transport (54 atoms, 16 bands, 119 irreducible k-points): 5 s on 4 vCPUs (Intel Xeon).", "Together these used 3.0 vCPU-hours."]}}